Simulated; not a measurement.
{"formula": "YMgHg2", "space_group": "Fm-3m", "property": "relaxed structure and formation energy", "method": {"name": "r²SCAN", "program": "our DFT code", "known_error": "On alloys and other crystals with few anions or none in our tests, it missed measured formation enthalpies by 0.05 eV per atom and volumes by 1.5% on average. Its competing phases and elements may have used any of our builds. Put on one zero, their energies agreed within 0.13 meV per atom in nine of ten, but about one magnetic run in fifty ended in another state."}, "notes": ["A learned potential took the relaxation's first steps, and DFT finished it. No distortion of lower symmetry was looked for, except any that an order of spins or orbitals brings, so the crystal may be unstable against one.", "The values with spin–orbit coupling rest on a further run, with no atom moved. All the others leave it out. In our tests on six compounds, our DFT code and VASP differed by 0.01 eV per atom on average in the coupling's effect on the formation energy.", "The hull is built from a list of measured and predicted phases of these elements, in the same method. Most of those were relaxed by a learned potential and then loosely by DFT, which in a few left the potential's cell as it was.", "In our tests the cohesive energies of 22 transition metals missed by 0.4 eV per atom on average, and a compound carries its elements' errors in proportion.", "The states at the Fermi level are averaged over about 0.1 eV.", "Our list of phases has no other structure of this formula, so none was compared.", "The relaxed crystal is itself among the listed phases, one from the Materials Project."], "values": {"formation_energy_eV_per_atom": -0.523, "energy_above_hull_meV_per_atom": 0, "cohesive_energy_eV_per_atom": 2.21, "band_gap_eV": 0.0, "states_at_fermi_level_per_eV_per_atom": 0.29, "unenhanced_sommerfeld_coefficient_mJ_per_K2_per_mol_of_atoms": 0.69, "density_g_per_cm3": 9.43, "volume_Å3_per_atom": 22.65, "magnetic_order": "none", "formation_energy_with_spin_orbit_eV_per_atom": -0.582, "band_gap_with_spin_orbit_eV": 0.0, "states_at_fermi_level_with_spin_orbit_per_eV_per_atom": 0.31, "dimensions_of_bonding": 3, "is_polar": false, "nearest_neighbours_Å": {"Mg–Hg": 3.09, "Y–Hg": 3.09}, "neighbours": {"Y": "8 Hg at 3.09 Å and 6 Mg at 3.56 Å", "Mg": "8 Hg at 3.09 Å and 6 Y at 3.56 Å", "Hg": "4 Mg at 3.09 Å and 4 Y at 3.09 Å"}, "shortest_distances_of_other_pairs_Å": {"Hg–Hg": 3.56}, "lowest_mixture_of_other_formulas": [{"formula": "Y3Hg5", "space_group": "Cmcm", "share_of_atoms": 0.526, "formation_energy_eV_per_atom": -0.542, "structure_is_from": "Alexandria"}, {"formula": "Mg5Hg3", "space_group": "P6_3/mcm", "share_of_atoms": 0.316, "formation_energy_eV_per_atom": -0.227, "structure_is_from": "the Materials Project"}, {"formula": "YMgHg", "space_group": "P-62m", "share_of_atoms": 0.158, "formation_energy_eV_per_atom": -0.498, "structure_is_by_analogy": true}], "energy_above_that_mixture_meV_per_atom": -87}, "structure": {"cell": {"a": 7.13}, "sites": [["Y", "4a", 0, 0, 0], ["Mg", "4b", 0.5, 0.5, 0.5], ["Hg", "8c", 0.25, 0.25, 0.25]], "relaxed_in": "r²SCAN", "before_relaxation": {"source": "a calculated one from the Materials Project", "space_group": "Fm-3m", "cell": {"a": 7.129}, "sites": [["Y", "4a", 0, 0, 0], ["Mg", "4b", 0.5, 0.5, 0.5], ["Hg", "8c", 0.25, 0.25, 0.25]]}}, "notes_on_the_results": {"notes": ["The formation energy is relative to hcp Y (ferromagnetic in r²SCAN, unlike the real metal; the moments lower that metal by about 40 meV per Y atom), hcp Mg and solid Hg.", "No lower state came from starting with parallel or opposed spins."]}, "run_times": {"relaxation_and_ground_state": ["The learned potential PET-MAD, first guess at the structure, which DFT may not use (4 atoms): 10 s on 4 vCPUs (AMD EPYC).", "Our DFT code, r²SCAN single point, 9 runs: from 3 s to 7 s (both of those: 4 atoms, 7×7×7 k-mesh, spin-polarised, light settings) on 4 vCPUs, summing to 45 s.", "Our DFT code, r²SCAN relaxation, 2 runs (4 atoms, 4 steps): 6 s (432 k-points) and 15 s (13×13×13 k-mesh) on 4 vCPUs (Intel Xeon).", "Our DFT code, r²SCAN single point with band energies (4 atoms, 8×8×8 k-mesh, bands at 96 k-points): 3 s on 4 vCPUs (AMD EPYC).", "Our DFT code, r²SCAN single point with density of states (4 atoms, 12×12×12 k-mesh): 5 s on 4 vCPUs (AMD EPYC).", "Our DFT code, r²SCAN+SOC single point with density of states (4 atoms, 12×12×12 k-mesh): 6 s on 16 vCPUs (AMD EPYC).", "Together these used 7.2 vCPU-minutes."]}}